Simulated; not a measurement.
{"formula": "Ir2S3", "space_group": "R-3c", "property": "lattice thermal conductivity", "of": {"temperature_K": 300}, "method": {"name": "the phonons' Boltzmann equation with three-phonon, four-phonon and isotope scattering, and wave-like tunnelling between branches, on forces from r²SCAN", "program": "The DFT code, phono3py 4.13 and FourPhonon 1.3, with our own scripts for the force constants", "known_error": "In our test of r²SCAN near 300 K on 44 crystals that are bonded in three dimensions, it lay typically 13% above single crystals' measured values and 50% above polycrystals', and one in ten was off by a factor of 2."}, "notes": ["The conductivity is a mean over directions, for the perfect lattice as it is at 0 K, whether or not that survives to this temperature.", "The force constants were fitted to the forces in 96 randomly displaced supercells, with Born charges found by perturbation theory with r²SCAN.", "The strongest bonds set the cubic forces' share, which says little of a loosely held atom.", "The carriers' medians are weighted by the heat that each mode carries, and that of the free path needn't be the product of the other two. These medians follow whichever modes still carry the heat, so more scattering can raise them.", "Branches are counted from the lowest at each wavevector.", "The phonons' mesh has 1,089 wavevectors, and a listed mode's share of the heat is that of all its equivalent wavevectors together. The modes nearest Γ also stand for the longer waves that the mesh misses, so their shares, and those of the lowest frequencies, depend on the mesh.", "The grains' walls are taken to scatter every phonon. The values by axis within one grain include tunnelling.", "Wavevectors q are in the reciprocal axes of the conventional cell.", "The values leave out spin–orbit coupling.", "The remaining notes are on the crystal's structure and ground state.", "The gap in r²SCAN is typically 20 to 30% too narrow, by our tests."], "structure": {"cell": {"a": 5.999, "c": 15.771}, "sites": [["Ir", "12c", 0, 0, 0.1483], ["S", "18e", 0.2969, 0, 0.25]], "relaxed_in": "r²SCAN", "starting_structure": "a calculated one from the Materials Project"}, "values": {"conductivity_W_per_m_K": 32, "conductivity_by_axis_W_per_m_K": {"a": 32, "b": 32, "c": 33}, "isotopically_pure_conductivity_W_per_m_K": 33, "conductivity_in_100_nm_grains_W_per_m_K": 14, "conductivity_by_axis_within_one_100_nm_grain_W_per_m_K": {"a": 14, "b": 14, "c": 13}, "frequency_below_which_heat_is_carried_in_100_nm_grains_cm-1": {"50%": 96, "90%": 156}, "percent_of_heat_by_the_lowest_three_branches_in_100_nm_grains": 64, "lattice_thermal_diffusivity_mm2_per_s": 15, "isochoric_heat_capacity_MJ_per_m3_K": 2.15, "heat_carriers": {"median_free_path_nm": 140, "median_speed_km_per_s": 2.7, "median_lifetime_ps": 50, "percent_of_heat_capacity_that_carries_half_the_heat": 2.3}, "frequency_below_which_heat_is_carried_cm-1": {"50%": 83, "90%": 136}, "percent_of_heat_by_frequency_cm-1": {"0 to 20": 2, "20 to 40": 16, "40 to 60": 13, "60 to 80": 17, "80 to 100": 22, "100 to 120": 14, "120 to 140": 7, "140 to 160": 5, "over 160": 4}, "percent_of_heat_by_branch": {"1": 32, "2": 19, "3": 27, "4": 5, "5": 4, "6": 3, "7 to 30": 10}, "modes_that_carry_the_most_heat": [{"branch": 3, "at": "q = (1/11, 0, 0)", "equivalent_wavevectors": 6, "frequency_cm-1": 33, "speed_km_per_s": 5.6, "lifetime_ps": 170, "percent_of_heat": 3.7}, {"branch": 3, "at": "q = (0, 0, 1/3)", "equivalent_wavevectors": 2, "frequency_cm-1": 34, "speed_km_per_s": 4.7, "lifetime_ps": 290, "percent_of_heat": 2.1}, {"branch": 1, "at": "q = (1/11, 0, 0)", "equivalent_wavevectors": 6, "frequency_cm-1": 18, "speed_km_per_s": 3.2, "lifetime_ps": 270, "percent_of_heat": 1.9}, {"branch": 1, "at": "q = (1/11, 0, 1/3)", "equivalent_wavevectors": 6, "frequency_cm-1": 24, "speed_km_per_s": 2.7, "lifetime_ps": 360, "percent_of_heat": 1.8}, {"branch": 1, "at": "q = (0, 1/11, 1/3)", "equivalent_wavevectors": 6, "frequency_cm-1": 24, "speed_km_per_s": 2.8, "lifetime_ps": 300, "percent_of_heat": 1.7}, {"branch": 3, "at": "q = (2/11, 1/11, 0)", "equivalent_wavevectors": 12, "frequency_cm-1": 83, "speed_km_per_s": 4.8, "lifetime_ps": 65, "percent_of_heat": 1.5}, {"branch": 3, "at": "q = (1/11, 1/11, 0)", "equivalent_wavevectors": 6, "frequency_cm-1": 56, "speed_km_per_s": 5.3, "lifetime_ps": 84, "percent_of_heat": 1.3}, {"branch": 1, "at": "q = (1/11, 1/11, 1/3)", "equivalent_wavevectors": 12, "frequency_cm-1": 35, "speed_km_per_s": 3.1, "lifetime_ps": 120, "percent_of_heat": 1.3}], "heat_capacity_weighted_anharmonic_linewidth_percent_of_frequency": 0.29, "cubic_forces_at_classical_thermal_displacements_percent_of_harmonic": 11, "four_phonon_percent_of_heat_carrying_phonons_scattering": 3, "tunnelling_percent_of_conductivity": 0}, "ground_state": {"method": "r²SCAN", "program": "dft", "energy_above_hull_meV_per_atom": 0, "magnetic_order": "none"}, "notes_on_the_results": {"notes": ["The conductivity would be 3% higher without four-phonon scattering, and 1% lower in the relaxation-time approximation.", "Our own correction for the longest sound waves, which phono3py's mesh samples poorly, gives 7% of the conductivity.", "By the fitted force constants, the lowest optical mode at Γ is 137 cm⁻¹, moving the atoms mostly along c, with 97% of its kinetic energy on Ir; and the lowest mode of the waves that double the cell, at q = (0, 1/2, 1), is 87 cm⁻¹, moving the atoms mostly along c, with 84% of its kinetic energy on Ir and 16% on S. A mode can be low because its atoms are heavy, so these shares needn't show which atom is held most loosely.", "A separate calculation of its harmonic spectrum, by frozen waves, found no imaginary mode at its own wavevectors."]}, "run_times": {"this_property": ["Drawing of randomly displaced supercells: 1 s on 4 vCPUs (AMD EPYC).", "r²SCAN single point, 70 runs: from 7 s (50 atoms, 2×2×2 k-mesh) to 21 s (50 atoms, 3×3×3 k-mesh) on 16 vCPUs (AMD EPYC), summing to 13 min.", "r²SCAN single point, 30 runs: from 17 s (40 atoms, 9 k-points) to 36 s (30 atoms, 18 k-points) on 4 vCPUs (AMD EPYC), summing to 11 min.", "r²SCAN DFPT permittivity and Born charges with their ground state (10 atoms, 162 k-points, further k-points of its own for the field's response): 19 s on 16 vCPUs (AMD EPYC).", "phono3py and FourPhonon, phonon Boltzmann transport with three-phonon scattering and randomly sampled four-phonon processes, after a fit of force constants to given forces (10 atoms, 1,089 three-phonon q-points): 3.6 min on 16 vCPUs (AMD EPYC).", "Together these used 5.2 vCPU-hours."]}}